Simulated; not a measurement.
{"formula": "Ca10(PO4)6Se", "space_group": "P-3", "property": "surface energy and band edges", "of": {"face": "(1 0 -1 1)", "terminations": ["O (out of 3 O), with CaSe (out of Ca2Se) at 0.51 Å, 2 O (out of 3 O) at 0.96 Å and CaPO at 1.29 Å beneath it as cut", "O (out of 3 O), with Ca (out of Ca2Se) at 0.51 Å, 2 O (out of 3 O) at 0.96 Å and CaPO at 1.29 Å beneath it as cut"]}, "method": {"name": "r²SCAN on a slab", "program": "dft"}, "notes": ["The cut isn't flat, but goes round some atoms.", "The cut breaks 15.8 Ca–O (2.33 to 2.65 Å) and 3.0 Ca–Se (2.98 Å) bonds per nm², besides 3.9 Ca–O (3.11 Å) contacts, for the two new faces together.", "The slab's two sides differ, so its energy and stress are their means, and any pair of numbers is in the order of the terminations.", "The slab is bare and stoichiometric. A learned potential (PET-OMat) chose its cut.", "The remaining notes are on the crystal's structure and ground state.", "The gap in r²SCAN is typically 20 to 30% too narrow, by our tests."], "caution": "Some of these results are doubtful; see the notes after them.", "values": {"mean_surface_energy_J_per_m2": null, "ionisation_energy_eV": null, "electron_affinity_eV": null}, "structure": {"cell": {"a": 9.497, "c": 6.827}, "sites": [["Ca", "2d", "1/3", "2/3", 0.0124], ["Ca", "2d", "1/3", "2/3", 0.5204], ["Ca", "6g", 0.0128, 0.2626, 0.7496], ["P", "6g", 0.029, 0.4002, 0.2511], ["O", "6g", 0.0704, 0.3069, 0.4043], ["O", "6g", 0.0993, 0.3902, 0.0525], ["O", "6g", 0.1159, 0.5838, 0.302], ["O", "6g", 0.1569, 0.6734, 0.7551], ["Se", "1a", 0, 0, 0]], "relaxed_in": "r²SCAN", "starting_structure": "a measured one from the Crystallography Open Database", "slab": {"atoms": 123, "thickness_A": 15.8, "surface_cell": {"a": 9.5, "b": 11.7, "gamma": 66.0}}}, "ground_state": {"method": "r²SCAN", "program": "dft", "energy_above_hull_meV_per_atom": 0, "magnetic_order": "none"}, "notes_on_the_results": {"notes": ["As cut, the slab has an electric field inside, from a polar cut or from charge that passes between its sides, and it wasn't relaxed. Another termination of this face needn't have one. Such a field tilts a slab's levels, and makes its energy depend on its thickness. So its figures are unreliable, and none is given as a value."], "on_the_method": {"known_error": "None applies, since it gives no value."}}, "run_times": {"this_property": ["The learned potential PET-OMat, first guess at the structure, which DFT may not use (41 atoms): 14 s on 4 vCPUs (AMD EPYC).", "The learned potential PET-OMat, screening and relaxations of candidate slabs, 4 runs: from 6.1 min (at most 128 atoms, 1 face) to 24 min (at most 200 atoms, 6 faces) on 16 vCPUs (AMD EPYC), summing to 53 min.", "r²SCAN relaxation in a fixed cell, 6 runs (4 k-points, cell with vacuum): from 30 s (82 atoms, 7 steps) to 1.9 min (123 atoms, 8 steps) on 16 vCPUs, summing to 5.9 min.", "r²SCAN single point, 11 runs: from 12 s (41 atoms, 36 k-points) to 5.5 min (123 atoms, 30 k-points, cell with vacuum) on 16 vCPUs, summing to 14 min.", "r²SCAN single point, 2 runs (41 atoms, 30 k-points): 46 to 63 s each on 4 vCPUs (Intel Xeon).", "r²SCAN single point with band energies, 3 runs (123 atoms, cell with vacuum): from 78 s (9 k-points, bands at 6 k-points) to 5.4 min (6 k-points, bands at 14 k-points) on 16 vCPUs, summing to 8.2 min.", "r²SCAN single point with band energies, 2 runs (41 atoms, 12 k-points, bands at 1 k-point): 16 s each on 4 vCPUs (Intel Xeon).", "HSE06 single point with band energies (41 atoms, 12 k-points, bands at 1 k-point): 35 s on 16 vCPUs (AMD EPYC).", "HSE06 single point (82 atoms, 4 k-points, cell with vacuum): 6.1 min on 16 vCPUs (Intel Xeon).", "Together these used 24 vCPU-hours.", "These runs were for 4 cuts of its faces together."]}}